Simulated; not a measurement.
{"material": "amorphous Ca₀.₈Ta₀.₂O₁.₁₁N₀.₁₂ on GaN", "family": "amorphous insulators on GaN and silicon carbide", "design": {"channel": "GaN", "host": "Ca", "guest": "Ta", "share": 0.2, "nitrogen": 0.1}, "what": "one cell of amorphous Ca₀.₈Ta₀.₂O₁.₁₁N₀.₁₂", "formula": "Ca40Ta10N6O56", "method": "Quenched from the melt with the learned potential PET-MAD, which also gave the vibrations, and relaxed with its cell in r²SCAN (our DFT code). The gap with vibrations is from one snapshot, so its difference from the gap at rest is noisy. A gap is at Γ. It passes over one filled level for every 20 anions, and up to as many empty ones that are spread over fewer than ten atoms. The optical permittivity is from r²SCAN in VASP.", "check_against_measurements": {"summary": "Barriers for holes were compared with 18 photoemission values from three groups, mostly of simple oxides on GaN. A change of insulator within one group's values was 0.63 eV off, against 1.03 eV for predicting no change, but among the metal oxides alone it was hardly better than predicting no change. Barriers for electrons failed the same check (1.6 eV off, no better than no change), and oxynitrides, the interface's own dipole and the other properties are unchecked.", "properties": {"barrier for holes": {"bar": "missed, with an error in a change of 0.63 eV, where 0.5 was allowed and predicting no change gives 1.03", "least_change_taken_as_resolved": "0.65 eV"}}, "failed": {"barrier for electrons": "an error in a change of 1.63 eV, against a bar of 0.50 and 1.60 for predicting no change"}}, "known_limit": "Against 12 measured cases on GaN and SiC, ten of this method's conduction edges were within about 0.8 eV, as often high as low. MgO's was about 3 eV too low, and that of an oxide of Al and Ti 1.5 eV too high. So a change in the barrier for electrons between insulators was no better than predicting none.", "caveats": ["By our own rule, a cell is partly crystallised if its cations' strongest Bragg peak is over half a perfect crystal's. Glassy ones have 0.15 to 0.4 of it, and some lie between.", "The hybrid's gaps of these glasses can miss those of real films by about 2 eV either way. Silica's is 9.9 eV against a measured 8.9 (Afanas'ev and Stesmans, 2000), and MgO's barriers on GaN are 2.3 eV for holes and 0.1 for electrons, against a measured 1.2 and 2.8 (Supardan and colleagues, 2019)."], "quench_ps": 13.8, "partly_crystallised": false, "gap_ev": {"r2scan": 3.148, "hse06": 4.024, "dielectric_dependent_pbe0": 5.051, "dielectric_dependent_pbe0_with_vibrations": 4.992}, "cations": {"Ca": {"anions_around": 5.5, "median_bond_angstrom": 2.372}, "Ta": {"anions_around": 5.2, "median_bond_angstrom": 1.95}}, "largest_force_left_ev_angstrom": 0.048, "structure_from_learned_potential": {"lattice_angstrom": [[12.148, 0.0, 0.0], [0.0, 12.148, 0.0], [0.0, 0.0, 12.148]], "sites_fractional": [["N", 0.6777, 0.5908, 0.7441], ["O", 0.3394, 0.2287, 0.9874], ["Ta", 0.044, 0.4071, 0.8789], ["Ca", 0.2329, 0.8892, 0.7572], ["Ca", 0.6008, 0.7675, 0.0708], ["O", 0.5917, 0.231, 0.029], ["O", 0.7148, 0.3122, 0.4755], ["Ca", 0.1808, 0.6307, 0.7531], ["Ca", 0.6849, 0.7298, 0.3713], ["O", 0.3609, 0.9411, 0.6357], ["Ca", 0.0344, 0.6, 0.2908], ["O", 0.43, 0.7644, 0.1639], ["Ta", 0.7048, 0.704, 0.6456], ["Ca", 0.851, 0.2377, 0.5848], ["Ca", 0.8598, 0.5309, 0.4686], ["Ca", 0.5611, 0.5627, 0.8852], ["Ca", 0.25, 0.3453, 0.1357], ["O", 0.4375, 0.2648, 0.3632], ["Ca", 0.4723, 0.628, 0.5463], ["O", 0.027, 0.2712, 0.8009], ["O", 0.486, 0.7145, 0.9338], ["O", 0.8622, 0.6759, 0.6298], ["Ca", 0.6938, 0.0351, 0.7905], ["Ca", 0.705, 0.9986, 0.3317], ["O", 0.4818, 0.398, 0.8574], ["O", 0.2207, 0.9009, 0.099], ["O", 0.0206, 0.5648, 0.8501], ["Ca", 0.4183, 0.0769, 0.7371], ["O", 0.6609, 0.1663, 0.2688], ["O", 0.9088, 0.8337, 0.9979], ["O", 0.2996, 0.9072, 0.3075], ["O", 0.8958, 0.4056, 0.9375], ["O", 0.4835, 0.3887, 0.5767], ["O", 0.209, 0.0604, 0.4574], ["Ta", 0.1593, 0.8581, 0.241], ["Ca", 0.1991, 0.1822, 0.5858], ["Ca", 0.9079, 0.8197, 0.2151], ["O", 0.9114, 0.4289, 0.3193], ["O", 0.4367, 0.0248, 0.1716], ["O", 0.1347, 0.4429, 0.2342], ["O", 0.6188, 0.8635, 0.2349], ["Ca", 0.5916, 0.1759, 0.4728], ["Ta", 0.8136, 0.9613, 0.5772], ["Ta", 0.0278, 0.1147, 0.1689], ["N", 0.0446, 0.9651, 0.2546], ["Ta", 0.3843, 0.3802, 0.4575], ["Ca", 0.6012, 0.0587, 0.1187], ["Ca", 0.026, 0.0617, 0.4352], ["Ta", 0.8155, 0.9613, 0.011], ["O", 0.8792, 0.7012, 0.3559], ["Ca", 0.8532, 0.5448, 0.7743], ["O", 0.1353, 0.0317, 0.8342], ["O", 0.6712, 0.6094, 0.5166], ["O", 0.0748, 0.7451, 0.1618], ["O", 0.3811, 0.9463, 0.8857], ["Ca", 0.9657, 0.1018, 0.8256], ["Ca", 0.1999, 0.2058, 0.8642], ["O", 0.1464, 0.7575, 0.3703], ["Ca", 0.3476, 0.4034, 0.7189], ["O", 0.5056, 0.0034, 0.3862], ["N", 0.6722, 0.9206, 0.9638], ["Ca", 0.2255, 0.6085, 0.4876], ["O", 0.999, 0.1874, 0.309], ["O", 0.1671, 0.4322, 0.7735], ["O", 0.167, 0.7613, 0.6167], ["O", 0.582, 0.0751, 0.6471], ["O", 0.7364, 0.3907, 0.1484], ["O", 0.5522, 0.7621, 0.6522], ["Ta", 0.4671, 0.3166, 0.9885], ["O", 0.8054, 0.0814, 0.4699], ["Ca", 0.321, 0.0451, 0.0408], ["Ca", 0.0734, 0.3501, 0.3821], ["Ca", 0.5706, 0.3164, 0.2286], ["Ca", 0.8194, 0.2649, 0.3116], ["O", 0.1239, 0.3735, 0.0023], ["O", 0.7996, 0.9779, 0.1629], ["Ca", 0.3311, 0.7827, 0.0005], ["Ca", 0.786, 0.2671, 0.007], ["O", 0.3234, 0.5707, 0.6418], ["Ca", 0.0902, 0.9088, 0.9705], ["O", 0.1738, 0.7567, 0.8955], ["Ca", 0.2578, 0.8824, 0.4943], ["O", 0.9868, 0.0442, 0.0302], ["O", 0.7159, 0.8787, 0.4805], ["O", 0.2389, 0.3538, 0.5085], ["Ca", 0.4527, 0.5985, 0.2414], ["Ca", 0.0042, 0.7411, 0.522], ["O", 0.8064, 0.0983, 0.9245], ["Ca", 0.5237, 0.842, 0.8203], ["O", 0.6971, 0.596, 0.0099], ["N", 0.4736, 0.766, 0.4009], ["Ta", 0.4639, 0.8688, 0.287], ["O", 0.0285, 0.2384, 0.5391], ["O", 0.1725, 0.1623, 0.1463], ["Ta", 0.7538, 0.5425, 0.1382], ["O", 0.6499, 0.6071, 0.232], ["Ca", 0.5266, 0.9134, 0.5482], ["O", 0.8409, 0.0764, 0.6886], ["O", 0.9191, 0.2264, 0.1247], ["O", 0.0531, 0.5399, 0.4874], ["Ca", 0.0541, 0.4038, 0.6205], ["Ca", 0.9797, 0.4006, 0.1407], ["Ca", 0.3433, 0.0924, 0.326], ["O", 0.9546, 0.9186, 0.5453], ["O", 0.3094, 0.2195, 0.725], ["O", 0.9034, 0.5845, 0.1294], ["Ca", 0.6658, 0.4355, 0.6038], ["O", 0.7429, 0.8715, 0.6968], ["N", 0.3846, 0.5169, 0.3928], ["N", 0.4434, 0.411, 0.1068], ["O", 0.863, 0.4213, 0.6383], ["Ca", 0.0167, 0.6755, 0.9969]]}, "structure_after_r2scan": {"lattice_angstrom": [[11.87, -0.02, 0.748], [-0.02, 11.885, -0.131], [0.748, -0.131, 12.321]], "sites_fractional": [["N", 0.6498, 0.6126, 0.7492], ["O", 0.353, 0.2353, 0.9549], ["Ta", 0.0371, 0.4124, 0.8843], ["Ca", 0.2303, 0.8765, 0.7334], ["Ca", 0.6101, 0.7523, 0.0751], ["O", 0.6321, 0.203, 0.9864], ["O", 0.7304, 0.3405, 0.4901], ["Ca", 0.1713, 0.6195, 0.7324], ["Ca", 0.7013, 0.7085, 0.3637], ["O", 0.334, 0.9812, 0.6172], ["Ca", 0.0376, 0.6064, 0.2925], ["O", 0.4228, 0.743, 0.1763], ["Ta", 0.6831, 0.7168, 0.6411], ["Ca", 0.8358, 0.2481, 0.598], ["Ca", 0.8578, 0.5179, 0.4864], ["Ca", 0.5598, 0.5445, 0.9097], ["Ca", 0.2661, 0.3454, 0.1062], ["O", 0.4344, 0.2565, 0.4035], ["Ca", 0.4657, 0.6243, 0.5401], ["O", 0.9969, 0.2626, 0.8528], ["O", 0.4807, 0.7042, 0.9538], ["O", 0.8451, 0.685, 0.6237], ["Ca", 0.6665, 0.0491, 0.8551], ["Ca", 0.6975, 0.9955, 0.3429], ["O", 0.5278, 0.367, 0.837], ["O", 0.245, 0.9064, 0.0799], ["O", 0.0064, 0.568, 0.8396], ["Ca", 0.4312, 0.0946, 0.7233], ["O", 0.6565, 0.1752, 0.2885], ["O", 0.9192, 0.8197, 0.0048], ["O", 0.3128, 0.9245, 0.2792], ["O", 0.8979, 0.4334, 0.9902], ["O", 0.4817, 0.3708, 0.5892], ["O", 0.1941, 0.0574, 0.443], ["Ta", 0.1711, 0.8652, 0.2297], ["Ca", 0.2089, 0.1538, 0.5914], ["Ca", 0.9166, 0.8206, 0.2099], ["O", 0.9257, 0.4353, 0.3244], ["O", 0.4448, 0.1657, 0.1524], ["O", 0.1588, 0.4544, 0.2207], ["O", 0.6212, 0.8326, 0.2519], ["Ca", 0.5946, 0.2079, 0.4791], ["Ta", 0.7584, 0.9872, 0.5921], ["Ta", 0.0347, 0.1181, 0.1727], ["N", 0.05, 0.9664, 0.2559], ["Ta", 0.3697, 0.3871, 0.4856], ["Ca", 0.6111, 0.074, 0.1397], ["Ca", 0.0079, 0.0676, 0.4462], ["Ta", 0.8278, 0.9532, 0.0196], ["O", 0.8894, 0.7187, 0.3619], ["Ca", 0.8368, 0.5771, 0.7777], ["O", 0.1266, 0.0154, 0.8175], ["O", 0.6612, 0.6088, 0.5189], ["O", 0.1016, 0.7438, 0.1474], ["O", 0.464, 0.0038, 0.8725], ["Ca", 0.9622, 0.0855, 0.7539], ["Ca", 0.1775, 0.1848, 0.8827], ["O", 0.1513, 0.7671, 0.358], ["Ca", 0.3512, 0.3855, 0.745], ["O", 0.4959, 0.9919, 0.3634], ["N", 0.6767, 0.9192, 0.998], ["Ca", 0.2292, 0.6225, 0.4625], ["O", 0.0091, 0.1963, 0.3161], ["O", 0.1569, 0.423, 0.765], ["O", 0.1658, 0.7583, 0.6046], ["O", 0.5945, 0.0625, 0.604], ["O", 0.7332, 0.3794, 0.1528], ["O", 0.5153, 0.7644, 0.6521], ["Ta", 0.4988, 0.2922, 0.9727], ["O", 0.796, 0.0913, 0.4702], ["Ca", 0.3557, 0.0582, 0.0356], ["Ca", 0.0925, 0.3636, 0.3692], ["Ca", 0.5432, 0.3101, 0.2388], ["Ca", 0.8183, 0.277, 0.3141], ["O", 0.1338, 0.4023, 0.9904], ["O", 0.7995, 0.983, 0.1726], ["Ca", 0.3085, 0.733, 0.0247], ["Ca", 0.8267, 0.2517, 0.9976], ["O", 0.309, 0.5219, 0.6043], ["Ca", 0.1049, 0.9056, 0.9662], ["O", 0.1905, 0.7413, 0.8824], ["Ca", 0.2499, 0.8895, 0.4777], ["O", 0.9955, 0.0315, 0.0516], ["O", 0.699, 0.8693, 0.4921], ["O", 0.2173, 0.3307, 0.4973], ["Ca", 0.4578, 0.5657, 0.2162], ["Ca", 0.9841, 0.7674, 0.5182], ["O", 0.8414, 0.0716, 0.9172], ["Ca", 0.5338, 0.8289, 0.8303], ["O", 0.7211, 0.5863, 0.9807], ["N", 0.4212, 0.7639, 0.4224], ["Ta", 0.4586, 0.844, 0.2969], ["O", 0.0182, 0.2003, 0.5992], ["O", 0.1777, 0.1682, 0.1141], ["Ta", 0.7684, 0.5259, 0.1071], ["O", 0.6553, 0.6023, 0.203], ["Ca", 0.5028, 0.9099, 0.5407], ["O", 0.7823, 0.1015, 0.7042], ["O", 0.9286, 0.2298, 0.136], ["O", 0.059, 0.5359, 0.4798], ["Ca", 0.0617, 0.393, 0.617], ["Ca", 0.9952, 0.4071, 0.1489], ["Ca", 0.3489, 0.1079, 0.3278], ["O", 0.9163, 0.9432, 0.5788], ["O", 0.2932, 0.2172, 0.7326], ["O", 0.9037, 0.5955, 0.1434], ["Ca", 0.6464, 0.441, 0.6362], ["O", 0.7, 0.8756, 0.7126], ["N", 0.4042, 0.4959, 0.3818], ["N", 0.4713, 0.4126, 0.0738], ["O", 0.8616, 0.428, 0.6603], ["Ca", 0.0232, 0.6637, 0.9956]]}, "run_times": ["r²SCAN and HSE06 on the channel's crystal in our DFT code (4 atoms): 11 s on 16 vCPUs (Intel Xeon).", "melt, quench and vibrations of the glass with PET-MAD, 6 runs (112 atoms): 2,282 to 2,369 s each on 4 vCPUs (AMD EPYC).", "r²SCAN relaxation of the glass in our DFT code, 6 runs (112 atoms): 209 to 995 s each on 16 vCPUs (AMD EPYC, Intel Xeon).", "levels of the glass in our DFT code, once with HSE06 and twice with dielectric-dependent PBE0, 6 runs (112 atoms): 305 to 668 s each on 16 vCPUs (AMD EPYC, Intel Xeon).", "melt and quench of the insulator on the channel with PET-MAD, 10 runs (289 atoms): 1,284 to 3,739 s each on 16 vCPUs (AMD EPYC).", "r²SCAN relaxation of the stack in our DFT code, 10 runs (379 atoms): 475 to 1,218 s each on 16 vCPUs (AMD EPYC, Intel Xeon)."]}